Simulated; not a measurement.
{"material": "amorphous GeO₂ on InAlAs₂", "family": "amorphous insulators on silicon, germanium and other cubic channels", "design": {"channel": "InAlAs2", "host": "Ge", "guest": "Ge", "share": 0.1, "nitrogen": 0}, "what": "one periodic stack of amorphous GeO₂ and InAlAs₂(001), with two interfaces", "formula": "Al24In24As40Ge52O116", "method": "A stack is periodic, with two abrupt interfaces on InAlAs₂(001), and has no native oxide, interlayer, hydrogen or fixed charge. Both of the channel's faces end in Al and In. The insulator has just enough extra anions to take the electrons of the faces' cut bonds. The channel is an unstrained, ordered cell of eight atoms, and not a random alloy. The insulator was melted and quenched between the faces by the learned potential PET-MAD, with every mass set to 25 u, under restraints that keep the channel whole, its back bonds free of anions, the anions apart and the film unpolarised. Then r²SCAN relaxed it for up to about eight steps at one k-point, with the channel's inner planes held, and lined up the two sides by the potentials at their atoms. The insulator's edges are medians over 6 cells of the glass alone, which PET-MAD quenched and r²SCAN relaxed. They are from PBE0 with 1/ε∞ of exact exchange, in one snapshot of PET-MAD's zero-point and 300 K vibrations. The channel's edges are HSE06's at r²SCAN's lattice, with the valence edge raised as spin–orbit coupling raises r²SCAN's. The code is our DFT code, but for the channel's lattice and spin–orbit shift and the glass's ε∞, which are VASP's.", "check_against_measurements": {"summary": "This method failed its check, against internal photoemission from one group on 12 channels and photoemission from seven groups on silicon. Between channels, a change in the insulator's conduction edge over the channel's valence edge was 0.68 eV off (root mean square), where 0.5 was allowed and predicting no change gives 0.70. A change of insulator was 0.69 eV off for electrons, against 0.64, and 0.87 for holes, against 0.92. Without silica, both were about twice as far off as predicting no change. Against internal photoemission, the conduction edges of insulators other than silica lay 0.5 eV too low on silicon, on average, and 0.5 eV too high on germanium. Barriers for holes were 0.7 eV too high on average, and Al₂O₃'s and HfO₂'s on silicon 0.9 to 2.3 eV too high. Nine of the alloy channels weren't compared, SiGe among them. The channel's gap, which the barrier for electrons subtracts, is unchecked, as are the density, the permittivity and the bonds.", "properties": {}}, "caveats": ["The potential feels no long-range field, and it sets where the ions near the interface end up, and so the interface's dipole. Melting eight pairs again in r²SCAN moved their mean barriers by up to 0.7 eV, and the standard errors leave that out.", "A stack has a gap if r²SCAN gives it over 0.3 eV at its one k-point. The others are averaged in, and the mean is unsound if they are the majority.", "By our own rule, a cell is partly crystallised if its cations' strongest Bragg peak is over half a perfect crystal's. Glassy ones have 0.15 to 0.4 of it, and some lie between.", "The hybrid's gaps of these glasses can miss those of real films by about 2 eV either way. Silica's is 9.9 eV against a measured 8.9 (Afanas'ev and Stesmans, 2000)."], "this_stack": {"electron_barrier_ev": 0.769, "hole_barrier_ev": 4.514, "r2scan_gap_at_one_k_point_ev": 1.287}, "mean_of_all_stacks": {"electron_barrier_ev": 0.67, "hole_barrier_ev": 4.614, "percent_with_a_gap": 50.0}, "partly_crystallised": false, "strongest_bragg_peak_of_the_cations": 0.214, "mean_atom_of_the_channel_faces": {"bonds_to_insulator_anions": 2.312, "bonds_to_insulator_cations": 0.125, "bonds_along_the_face": 0.0, "share_with_under_four_bonds": 0.062}, "largest_force_left_ev_angstrom": 1.13, "quench_ps": 13.8, "structure_from_learned_potential": {"lattice_angstrom": [[11.771, 0.0, 0.0], [0.0, 11.771, 0.0], [0.0, 0.0, 34.962]], "sites_fractional": [["Al", 0.003, 0.0939, 0.4393], ["In", 0.2493, 0.2487, 0.4119], ["Al", 0.0305, 0.5327, 0.4246], ["In", 0.2279, 0.7328, 0.4061], ["Al", 0.4836, 0.9555, 0.4284], ["In", 0.7458, 0.2671, 0.4189], ["Al", 0.5347, 0.4666, 0.4284], ["In", 0.7318, 0.7214, 0.4286], ["As", 0.1114, 0.3832, 0.3764], ["As", 0.4052, 0.1202, 0.3817], ["As", 0.0981, 0.8848, 0.3774], ["As", 0.4009, 0.6182, 0.3807], ["As", 0.6129, 0.374, 0.3721], ["As", 0.8945, 0.1426, 0.3806], ["As", 0.6164, 0.8648, 0.3834], ["As", 0.8895, 0.6306, 0.3818], ["Al", 0.0039, 0.2551, 0.3353], ["In", 0.2512, 0.9974, 0.3393], ["Al", 0.0012, 0.7524, 0.3367], ["In", 0.258, 0.5063, 0.3373], ["Al", 0.4974, 0.2461, 0.3351], ["In", 0.7558, 0.0025, 0.3408], ["Al", 0.4979, 0.7467, 0.3374], ["In", 0.7581, 0.5073, 0.3371], ["As", 0.1142, 0.125, 0.2946], ["As", 0.3858, 0.375, 0.2946], ["As", 0.1142, 0.625, 0.2946], ["As", 0.3858, 0.875, 0.2946], ["As", 0.6142, 0.125, 0.2946], ["As", 0.8858, 0.375, 0.2946], ["As", 0.6142, 0.625, 0.2946], ["As", 0.8858, 0.875, 0.2946], ["Al", 0.0, 0.0, 0.2525], ["In", 0.25, 0.25, 0.2525], ["Al", 0.0, 0.5, 0.2525], ["In", 0.25, 0.75, 0.2525], ["Al", 0.5, 0.0, 0.2525], ["In", 0.75, 0.25, 0.2525], ["Al", 0.5, 0.5, 0.2525], ["In", 0.75, 0.75, 0.2525], ["As", 0.1142, 0.375, 0.2104], ["As", 0.3858, 0.125, 0.2104], ["As", 0.1142, 0.875, 0.2104], ["As", 0.3858, 0.625, 0.2104], ["As", 0.6142, 0.375, 0.2104], ["As", 0.8858, 0.125, 0.2104], ["As", 0.6142, 0.875, 0.2104], ["As", 0.8858, 0.625, 0.2104], ["Al", 0.0, 0.25, 0.1683], ["In", 0.25, 0.0, 0.1683], ["Al", 0.0, 0.75, 0.1683], ["In", 0.25, 0.5, 0.1683], ["Al", 0.5, 0.25, 0.1683], ["In", 0.75, 0.0, 0.1683], ["Al", 0.5, 0.75, 0.1683], ["In", 0.75, 0.5, 0.1683], ["As", 0.1142, 0.125, 0.1263], ["As", 0.3858, 0.375, 0.1263], ["As", 0.1142, 0.625, 0.1263], ["As", 0.3858, 0.875, 0.1263], ["As", 0.6142, 0.125, 0.1263], ["As", 0.8858, 0.375, 0.1263], ["As", 0.6142, 0.625, 0.1263], ["As", 0.8858, 0.875, 0.1263], ["Al", 0.9969, 0.0008, 0.0848], ["In", 0.2402, 0.2604, 0.085], ["Al", 0.9993, 0.5056, 0.0849], ["In", 0.2539, 0.7496, 0.0845], ["Al", 0.498, 0.0052, 0.0847], ["In", 0.7456, 0.249, 0.0824], ["Al", 0.5101, 0.4922, 0.0859], ["In", 0.7444, 0.7576, 0.0825], ["As", 0.0992, 0.3762, 0.0424], ["As", 0.3852, 0.1395, 0.0464], ["As", 0.1183, 0.8809, 0.0451], ["As", 0.403, 0.6249, 0.0476], ["As", 0.5992, 0.3651, 0.0393], ["As", 0.8818, 0.1171, 0.0416], ["As", 0.6056, 0.8855, 0.0405], ["As", 0.8959, 0.6402, 0.041], ["Al", 0.9915, 0.2347, 0.9951], ["In", 0.2235, 0.0406, 0.0071], ["Al", 0.0355, 0.7484, 0.9989], ["In", 0.2559, 0.4988, 0.0135], ["Al", 0.4119, 0.2257, 0.983], ["In", 0.748, 0.0002, 0.9961], ["Al", 0.4822, 0.7624, 0.9996], ["In", 0.7724, 0.4746, 0.0179], ["Ge", 0.6274, 0.9263, 0.5111], ["Ge", 0.2784, 0.7382, 0.8683], ["Ge", 0.4789, 0.3602, 0.6298], ["O", 0.8957, 0.9615, 0.6912], ["O", 0.217, 0.7517, 0.9141], ["O", 0.9248, 0.9845, 0.9075], ["Ge", 0.3432, 0.6202, 0.548], ["O", 0.9799, 0.8051, 0.8742], ["O", 0.1686, 0.9451, 0.5557], ["O", 0.0153, 0.9359, 0.6151], ["O", 0.5489, 0.9503, 0.952], ["O", 0.7949, 0.2867, 0.8048], ["O", 0.99, 0.764, 0.6718], ["Ge", 0.6869, 0.5302, 0.4806], ["Ge", 0.7326, 0.6117, 0.8249], ["O", 0.9778, 0.5995, 0.7793], ["Ge", 0.6584, 0.4015, 0.5591], ["Ge", 0.7741, 0.3909, 0.7695], ["O", 0.7581, 0.4359, 0.5943], ["Ge", 0.1494, 0.1532, 0.7142], ["Ge", 0.2404, 0.4526, 0.6131], ["O", 0.5935, 0.6549, 0.8358], ["O", 0.3408, 0.5767, 0.9592], ["Ge", 0.4326, 0.1028, 0.6036], ["O", 0.1311, 0.4824, 0.6454], ["O", 0.3044, 0.096, 0.4893], ["Ge", 0.2444, 0.9916, 0.4596], ["O", 0.6718, 0.0528, 0.5324], ["O", 0.2956, 0.3222, 0.7922], ["O", 0.634, 0.3106, 0.8648], ["Ge", 0.6374, 0.832, 0.9366], ["O", 0.7672, 0.1559, 0.7103], ["O", 0.9244, 0.5496, 0.5457], ["Ge", 0.9106, 0.7312, 0.778], ["Ge", 0.4738, 0.0646, 0.9334], ["O", 0.4064, 0.395, 0.7278], ["O", 0.5422, 0.8959, 0.8181], ["O", 0.688, 0.6583, 0.5935], ["O", 0.0704, 0.3516, 0.5308], ["Ge", 0.5825, 0.0367, 0.8099], ["O", 0.1756, 0.2965, 0.7201], ["O", 0.9762, 0.3585, 0.6016], ["O", 0.2028, 0.8286, 0.839], ["O", 0.8061, 0.7362, 0.8134], ["Ge", 0.5715, 0.3217, 0.9105], ["O", 0.0112, 0.832, 0.7909], ["Ge", 0.0898, 0.8385, 0.6423], ["O", 0.3411, 0.9135, 0.4324], ["O", 0.9236, 0.9818, 0.5391], ["Ge", 0.2684, 0.3788, 0.7466], ["O", 0.1162, 0.1616, 0.9904], ["O", 0.1722, 0.8783, 0.4818], ["O", 0.8626, 0.6876, 0.9217], ["O", 0.1394, 0.6185, 0.4371], ["O", 0.1078, 0.7108, 0.5462], ["Ge", 0.6378, 0.0839, 0.7181], ["O", 0.5706, 0.3782, 0.6685], ["Ge", 0.9113, 0.5756, 0.8935], ["Ge", 0.915, 0.8347, 0.9208], ["Ge", 0.8977, 0.4736, 0.5879], ["O", 0.0509, 0.1433, 0.5802], ["Ge", 0.169, 0.5033, 0.8716], ["O", 0.5297, 0.206, 0.9484], ["O", 0.5241, 0.1779, 0.7115], ["O", 0.243, 0.544, 0.574], ["O", 0.6537, 0.3507, 0.7436], ["O", 0.736, 0.0987, 0.9468], ["O", 0.8825, 0.3575, 0.9904], ["O", 0.7013, 0.3561, 0.9381], ["O", 0.7488, 0.8687, 0.4884], ["Ge", 0.7391, 0.224, 0.8453], ["O", 0.9504, 0.7709, 0.4984], ["Ge", 0.0467, 0.0816, 0.7888], ["O", 0.0642, 0.2247, 0.8006], ["Ge", 0.2653, 0.7084, 0.9581], ["O", 0.1678, 0.4914, 0.7528], ["Ge", 0.8924, 0.9079, 0.4964], ["Ge", 0.5506, 0.7889, 0.8519], ["O", 0.577, 0.7243, 0.9633], ["O", 0.8347, 0.7606, 0.7358], ["O", 0.2311, 0.4328, 0.9111], ["O", 0.3228, 0.7642, 0.5361], ["O", 0.4164, 0.2264, 0.6298], ["O", 0.8054, 0.5377, 0.8607], ["Ge", 0.6681, 0.1773, 0.5042], ["O", 0.4673, 0.6308, 0.5753], ["O", 0.6367, 0.514, 0.5275], ["O", 0.3485, 0.3588, 0.9755], ["O", 0.421, 0.9347, 0.6833], ["O", 0.4468, 0.0491, 0.8852], ["Ge", 0.3292, 0.4111, 0.4863], ["O", 0.9444, 0.9714, 0.4568], ["O", 0.3529, 0.3129, 0.5234], ["O", 0.771, 0.7772, 0.6552], ["Ge", 0.4012, 0.1695, 0.8575], ["O", 0.1549, 0.083, 0.4333], ["O", 0.42, 0.7752, 0.8752], ["O", 0.6492, 0.8272, 0.8874], ["O", 0.3467, 0.5483, 0.5038], ["O", 0.2538, 0.1758, 0.8515], ["O", 0.3502, 0.8073, 0.9812], ["Ge", 0.5433, 0.9289, 0.6542], ["Ge", 0.0574, 0.8663, 0.8376], ["O", 0.5858, 0.5983, 0.4486], ["O", 0.9358, 0.2149, 0.9447], ["O", 0.6384, 0.0322, 0.7645], ["O", 0.9102, 0.3955, 0.7475], ["O", 0.154, 0.0605, 0.754], ["O", 0.9786, 0.4459, 0.4611], ["O", 0.6913, 0.0832, 0.8408], ["Ge", 0.8633, 0.8206, 0.692], ["O", 0.1214, 0.3943, 0.8433], ["Ge", 0.536, 0.3278, 0.7146], ["O", 0.1371, 0.7018, 0.6289], ["Ge", 0.812, 0.7057, 0.614], ["Ge", 0.0382, 0.0007, 0.5702], ["O", 0.751, 0.1593, 0.4645], ["O", 0.2753, 0.5948, 0.8545], ["O", 0.8911, 0.7684, 0.5776], ["O", 0.3682, 0.4561, 0.6378], ["Ge", 0.0503, 0.6033, 0.6553], ["O", 0.7279, 0.5239, 0.7852], ["Ge", 0.1894, 0.823, 0.5279], ["O", 0.4293, 0.2833, 0.8883], ["O", 0.471, 0.1368, 0.8145], ["O", 0.9149, 0.0641, 0.7664], ["Ge", 0.5643, 0.7394, 0.5845], ["Ge", 0.1859, 0.2768, 0.8224], ["O", 0.9989, 0.2088, 0.4703], ["O", 0.928, 0.4504, 0.9204], ["O", 0.261, 0.1193, 0.6844], ["O", 0.7142, 0.2834, 0.5359], ["O", 0.0108, 0.1582, 0.6959], ["O", 0.7956, 0.6246, 0.4749], ["O", 0.5346, 0.8009, 0.6291], ["O", 0.0565, 0.0144, 0.833], ["Ge", 0.8968, 0.0881, 0.7171], ["O", 0.003, 0.8325, 0.9609], ["O", 0.534, 0.3751, 0.5838], ["Ge", 0.0556, 0.3374, 0.4815], ["O", 0.441, 0.1062, 0.5547], ["O", 0.6458, 0.9596, 0.6892], ["O", 0.9115, 0.5851, 0.6254], ["O", 0.4126, 0.3986, 0.4459], ["O", 0.352, 0.0969, 0.9611], ["O", 0.9951, 0.5658, 0.6997], ["O", 0.8426, 0.2101, 0.8814], ["O", 0.053, 0.592, 0.879], ["O", 0.5308, 0.9503, 0.475], ["O", 0.7757, 0.8657, 0.9525], ["O", 0.2025, 0.3502, 0.4655], ["Ge", 0.0188, 0.5009, 0.744], ["Ge", 0.3619, 0.4455, 0.9336], ["Ge", 0.0802, 0.2853, 0.5748], ["O", 0.5284, 0.1997, 0.4872], ["Ge", 0.2966, 0.9907, 0.6643], ["Ge", 0.8548, 0.1069, 0.9182], ["O", 0.1527, 0.6596, 0.9877], ["O", 0.557, 0.038, 0.6205], ["O", 0.21, 0.3145, 0.5966], ["O", 0.506, 0.4532, 0.9232], ["Ge", 0.8476, 0.3431, 0.9402], ["O", 0.6635, 0.4003, 0.4561], ["Ge", 0.4053, 0.1766, 0.5133], ["O", 0.1848, 0.8984, 0.6738], ["O", 0.5808, 0.834, 0.5469], ["O", 0.3179, 0.0134, 0.6154], ["Ge", 0.9617, 0.6932, 0.5401]]}, "structure_after_r2scan": {"lattice_angstrom": [[11.771, 0.0, 0.0], [0.0, 11.771, 0.0], [0.0, 0.0, 34.962]], "sites_fractional": [["Al", 0.9973, 0.0984, 0.4392], ["In", 0.2365, 0.2407, 0.4096], ["Al", 0.0344, 0.5331, 0.4234], ["In", 0.2326, 0.7381, 0.4068], ["Al", 0.4708, 0.9563, 0.4266], ["In", 0.7481, 0.2711, 0.4183], ["Al", 0.5449, 0.4796, 0.4296], ["In", 0.7275, 0.7343, 0.4267], ["As", 0.1102, 0.3849, 0.3751], ["As", 0.3986, 0.1196, 0.3815], ["As", 0.0956, 0.8835, 0.3788], ["As", 0.4048, 0.6228, 0.3825], ["As", 0.6108, 0.3761, 0.3733], ["As", 0.894, 0.1457, 0.38], ["As", 0.61, 0.8719, 0.3819], ["As", 0.8859, 0.6326, 0.3836], ["Al", 0.0035, 0.2554, 0.3344], ["In", 0.246, 0.9938, 0.3387], ["Al", 0.001, 0.7526, 0.337], ["In", 0.2625, 0.5092, 0.338], ["Al", 0.4973, 0.247, 0.3354], ["In", 0.7557, 0.0042, 0.3406], ["Al", 0.4983, 0.7477, 0.3369], ["In", 0.7569, 0.5064, 0.3374], ["As", 0.1142, 0.125, 0.2946], ["As", 0.3858, 0.375, 0.2946], ["As", 0.1142, 0.625, 0.2946], ["As", 0.3858, 0.875, 0.2946], ["As", 0.6142, 0.125, 0.2946], ["As", 0.8858, 0.375, 0.2946], ["As", 0.6142, 0.625, 0.2946], ["As", 0.8858, 0.875, 0.2946], ["Al", 0.0, 0.0, 0.2525], ["In", 0.25, 0.25, 0.2525], ["Al", 0.0, 0.5, 0.2525], ["In", 0.25, 0.75, 0.2525], ["Al", 0.5, 0.0, 0.2525], ["In", 0.75, 0.25, 0.2525], ["Al", 0.5, 0.5, 0.2525], ["In", 0.75, 0.75, 0.2525], ["As", 0.1142, 0.375, 0.2104], ["As", 0.3858, 0.125, 0.2104], ["As", 0.1142, 0.875, 0.2104], ["As", 0.3858, 0.625, 0.2104], ["As", 0.6142, 0.375, 0.2104], ["As", 0.8858, 0.125, 0.2104], ["As", 0.6142, 0.875, 0.2104], ["As", 0.8858, 0.625, 0.2104], ["Al", 0.0, 0.25, 0.1683], ["In", 0.25, 0.0, 0.1683], ["Al", 0.0, 0.75, 0.1683], ["In", 0.25, 0.5, 0.1683], ["Al", 0.5, 0.25, 0.1683], ["In", 0.75, 0.0, 0.1683], ["Al", 0.5, 0.75, 0.1683], ["In", 0.75, 0.5, 0.1683], ["As", 0.1142, 0.125, 0.1263], ["As", 0.3858, 0.375, 0.1263], ["As", 0.1142, 0.625, 0.1263], ["As", 0.3858, 0.875, 0.1263], ["As", 0.6142, 0.125, 0.1263], ["As", 0.8858, 0.375, 0.1263], ["As", 0.6142, 0.625, 0.1263], ["As", 0.8858, 0.875, 0.1263], ["Al", 0.9964, 0.0002, 0.0841], ["In", 0.2415, 0.2599, 0.0851], ["Al", 0.9997, 0.5042, 0.0849], ["In", 0.2537, 0.7497, 0.0847], ["Al", 0.4971, 0.0052, 0.0839], ["In", 0.7459, 0.2487, 0.0825], ["Al", 0.5102, 0.491, 0.0853], ["In", 0.7435, 0.7588, 0.0829], ["As", 0.0977, 0.3723, 0.0418], ["As", 0.3831, 0.1387, 0.0444], ["As", 0.1172, 0.8789, 0.0438], ["As", 0.4018, 0.6242, 0.0464], ["As", 0.5967, 0.3599, 0.0386], ["As", 0.8798, 0.1164, 0.0401], ["As", 0.6037, 0.8838, 0.039], ["As", 0.8951, 0.6398, 0.0415], ["Al", 0.9886, 0.2343, 0.9939], ["In", 0.2161, 0.041, 0.0056], ["Al", 0.0341, 0.7422, 0.9993], ["In", 0.253, 0.4971, 0.0135], ["Al", 0.4036, 0.2199, 0.9804], ["In", 0.7427, 0.0035, 0.9941], ["Al", 0.4796, 0.7595, 0.998], ["In", 0.7678, 0.4765, 0.0198], ["Ge", 0.6159, 0.9181, 0.5087], ["Ge", 0.2691, 0.7311, 0.8674], ["Ge", 0.4602, 0.36, 0.6302], ["O", 0.8913, 0.9622, 0.6898], ["O", 0.2092, 0.7433, 0.9132], ["O", 0.9343, 0.9825, 0.9112], ["Ge", 0.3203, 0.6174, 0.5469], ["O", 0.9654, 0.8033, 0.8724], ["O", 0.1087, 0.879, 0.5643], ["O", 0.9833, 0.9413, 0.6172], ["O", 0.5458, 0.9473, 0.9494], ["O", 0.7816, 0.2715, 0.8011], ["O", 0.9977, 0.7612, 0.667], ["Ge", 0.6973, 0.5334, 0.4849], ["Ge", 0.7273, 0.6079, 0.8228], ["O", 0.9763, 0.5927, 0.7744], ["Ge", 0.6337, 0.3966, 0.5592], ["Ge", 0.762, 0.3825, 0.7686], ["O", 0.7332, 0.4143, 0.596], ["Ge", 0.1346, 0.1342, 0.7105], ["Ge", 0.2219, 0.4455, 0.613], ["O", 0.5885, 0.6502, 0.8336], ["O", 0.3381, 0.5733, 0.9566], ["Ge", 0.4296, 0.1073, 0.6012], ["O", 0.1108, 0.4794, 0.644], ["O", 0.2916, 0.0786, 0.4987], ["Ge", 0.2346, 0.9879, 0.4637], ["O", 0.6606, 0.0462, 0.5282], ["O", 0.2825, 0.3227, 0.7904], ["O", 0.6364, 0.3013, 0.8637], ["Ge", 0.6341, 0.8285, 0.9351], ["O", 0.7525, 0.1489, 0.7102], ["O", 0.8876, 0.5208, 0.545], ["Ge", 0.9088, 0.725, 0.7743], ["Ge", 0.4651, 0.0574, 0.9312], ["O", 0.3994, 0.3971, 0.7282], ["O", 0.5295, 0.8855, 0.8164], ["O", 0.6668, 0.6525, 0.5929], ["O", 0.0723, 0.3486, 0.5302], ["Ge", 0.5686, 0.0264, 0.8088], ["O", 0.2228, 0.251, 0.7128], ["O", 0.9543, 0.333, 0.5981], ["O", 0.195, 0.8253, 0.8389], ["O", 0.799, 0.7299, 0.8077], ["Ge", 0.5662, 0.3135, 0.9082], ["O", 0.0093, 0.8227, 0.7896], ["Ge", 0.0759, 0.8242, 0.6247], ["O", 0.3287, 0.9123, 0.4347], ["O", 0.8938, 0.9969, 0.539], ["Ge", 0.2607, 0.3608, 0.7428], ["O", 0.1133, 0.1632, 0.9859], ["O", 0.1494, 0.8846, 0.4845], ["O", 0.8523, 0.6859, 0.9198], ["O", 0.1425, 0.6199, 0.4359], ["O", 0.0738, 0.6504, 0.5285], ["Ge", 0.6222, 0.0795, 0.7177], ["O", 0.5566, 0.3776, 0.6675], ["Ge", 0.9033, 0.5737, 0.8927], ["Ge", 0.9103, 0.8316, 0.921], ["Ge", 0.8729, 0.4514, 0.5883], ["O", 0.0683, 0.1265, 0.5703], ["Ge", 0.1599, 0.4976, 0.87], ["O", 0.5213, 0.1997, 0.9451], ["O", 0.511, 0.1763, 0.7112], ["O", 0.2313, 0.5271, 0.5721], ["O", 0.6437, 0.349, 0.741], ["O", 0.7323, 0.0954, 0.9426], ["O", 0.8793, 0.3578, 0.9908], ["O", 0.6943, 0.3496, 0.9363], ["O", 0.7405, 0.8595, 0.4869], ["Ge", 0.7351, 0.2098, 0.8435], ["O", 0.9589, 0.7953, 0.503], ["Ge", 0.0376, 0.0717, 0.7866], ["O", 0.0617, 0.2168, 0.7948], ["Ge", 0.2618, 0.704, 0.9573], ["O", 0.1462, 0.4584, 0.7413], ["Ge", 0.8774, 0.9187, 0.4963], ["Ge", 0.5423, 0.7811, 0.8512], ["O", 0.5743, 0.7207, 0.9616], ["O", 0.8413, 0.7581, 0.7309], ["O", 0.2283, 0.4267, 0.9078], ["O", 0.2763, 0.7533, 0.5348], ["O", 0.4071, 0.2218, 0.6315], ["O", 0.8028, 0.536, 0.858], ["Ge", 0.6485, 0.1724, 0.5011], ["O", 0.442, 0.6385, 0.575], ["O", 0.6235, 0.512, 0.5279], ["O", 0.343, 0.3537, 0.9728], ["O", 0.4, 0.9506, 0.6772], ["O", 0.4339, 0.0398, 0.8831], ["Ge", 0.328, 0.4151, 0.484], ["O", 0.9253, 0.9821, 0.4561], ["O", 0.3457, 0.3141, 0.5206], ["O", 0.7762, 0.7774, 0.6503], ["Ge", 0.3907, 0.1607, 0.8554], ["O", 0.1502, 0.0837, 0.4366], ["O", 0.4119, 0.7637, 0.8739], ["O", 0.6417, 0.8229, 0.8856], ["O", 0.3401, 0.5508, 0.5026], ["O", 0.2434, 0.1704, 0.849], ["O", 0.349, 0.8045, 0.9782], ["Ge", 0.5286, 0.9319, 0.652], ["Ge", 0.0495, 0.8604, 0.8369], ["O", 0.6061, 0.6095, 0.4507], ["O", 0.928, 0.2177, 0.9426], ["O", 0.6224, 0.0209, 0.7629], ["O", 0.8934, 0.388, 0.7442], ["O", 0.1376, 0.0404, 0.7499], ["O", 0.9797, 0.4538, 0.4615], ["O", 0.678, 0.0724, 0.839], ["Ge", 0.8711, 0.8182, 0.6871], ["O", 0.1093, 0.3888, 0.8415], ["Ge", 0.5244, 0.3262, 0.7135], ["O", 0.0868, 0.6801, 0.6117], ["Ge", 0.798, 0.6951, 0.6094], ["Ge", 0.008, 0.992, 0.5704], ["O", 0.7383, 0.1608, 0.4631], ["O", 0.2626, 0.5903, 0.851], ["O", 0.8757, 0.7458, 0.5707], ["O", 0.3459, 0.4498, 0.6398], ["Ge", 0.0247, 0.5994, 0.6505], ["O", 0.7195, 0.5158, 0.7842], ["Ge", 0.1345, 0.7877, 0.5228], ["O", 0.4272, 0.2761, 0.8835], ["O", 0.4567, 0.1257, 0.8118], ["O", 0.902, 0.0533, 0.7667], ["Ge", 0.5466, 0.7383, 0.5837], ["Ge", 0.1751, 0.2721, 0.8207], ["O", 0.9918, 0.218, 0.4679], ["O", 0.9181, 0.4484, 0.9193], ["O", 0.1845, 0.0759, 0.6687], ["O", 0.6816, 0.278, 0.5346], ["O", 0.9925, 0.1738, 0.7026], ["O", 0.8084, 0.6315, 0.4864], ["O", 0.5221, 0.8017, 0.6284], ["O", 0.0499, 0.0085, 0.831], ["Ge", 0.8829, 0.0845, 0.718], ["O", 0.0016, 0.819, 0.9597], ["O", 0.5063, 0.3856, 0.5837], ["Ge", 0.0554, 0.3425, 0.4807], ["O", 0.4575, 0.1351, 0.5542], ["O", 0.6273, 0.9574, 0.6882], ["O", 0.884, 0.5684, 0.6242], ["O", 0.4249, 0.4098, 0.4474], ["O", 0.3451, 0.0907, 0.9589], ["O", 0.9711, 0.5624, 0.6957], ["O", 0.849, 0.1872, 0.8744], ["O", 0.0448, 0.5876, 0.8773], ["O", 0.5203, 0.937, 0.4727], ["O", 0.7724, 0.8655, 0.9499], ["O", 0.2018, 0.3539, 0.4629], ["Ge", 0.0004, 0.4917, 0.7384], ["Ge", 0.3571, 0.4425, 0.9319], ["Ge", 0.0703, 0.2737, 0.5727], ["O", 0.5101, 0.1853, 0.4811], ["Ge", 0.2756, 0.9744, 0.6515], ["Ge", 0.856, 0.1037, 0.9164], ["O", 0.152, 0.6542, 0.9875], ["O", 0.5513, 0.0367, 0.6175], ["O", 0.1927, 0.3055, 0.5983], ["O", 0.4998, 0.4457, 0.9194], ["Ge", 0.8393, 0.3446, 0.9419], ["O", 0.6779, 0.4118, 0.4563], ["Ge", 0.3943, 0.1767, 0.5119], ["O", 0.2009, 0.848, 0.6499], ["O", 0.5675, 0.8294, 0.5452], ["O", 0.3132, 0.0154, 0.605], ["Ge", 0.9218, 0.6634, 0.5284]]}, "definitions": "The barrier for holes is the channel's valence edge less the insulator's, and that for electrons is the insulator's conduction edge less the channel's. By our own rule, the glass's valence edge passes over one filled level for every 20 anions, which in oxides usually puts it 0.2 to 0.7 eV under the highest, and with nitrogen can put it further. Its conduction edge passes over up to as many empty levels that are spread over fewer than ten atoms.", "run_times": ["r²SCAN and HSE06 on the channel's crystal in our DFT code (8 atoms): 322 s on 16 vCPUs (Intel Xeon).", "melt, quench and vibrations of the glass with PET-MAD, 6 runs (114 atoms): 2,234 to 2,953 s each on 4 vCPUs (AMD EPYC).", "r²SCAN relaxation of the glass in our DFT code, 6 runs (114 atoms): 148 to 634 s each on 16 vCPUs (AMD EPYC, Intel Xeon).", "levels of the glass in our DFT code, once with HSE06 and twice with dielectric-dependent PBE0, 6 runs (114 atoms): 408 to 4,064 s each on 16 vCPUs (AMD EPYC, Intel Xeon).", "melt and quench of the insulator on the channel with PET-MAD, 10 runs (256 atoms): 1,246 to 1,752 s each on 16 vCPUs (AMD EPYC, Intel Xeon).", "r²SCAN relaxation of the stack in our DFT code, 10 runs (256 atoms): 335 to 808 s each on 16 vCPUs (AMD EPYC, Intel Xeon)."]}